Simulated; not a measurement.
{"formula": "HfCoSb", "space_group": "F-43m", "property": "point defect", "of": {"defect": "O on Sb's site"}, "method": {"name": "HSE06 supercell at one k-point, with the atoms held where r²SCAN left them after a search in PBEsol, and corrected for its size", "program": "VASP 6.6.1, with our DFT code for the band gap and the permittivities, and pydefect 0.10.1 for the correction"}, "notes": ["Only the nearest neighbours are listed, so longer bonds may be left out.", "HSE06 may make the gap of a non-magnetic compound of Co far too wide, as it does pyrite's by over 1 eV, so levels may lie nearer one edge or both than is given.", "The remaining notes are on the crystal's structure and ground state.", "The gap in r²SCAN is typically 20 to 30% too narrow, by our tests."], "caution": "Some of these results are doubtful; see the notes after them.", "values": {"host_band_gap_eV": 1.48}, "structure": {"cell": {"a": 6.028}, "sites": [["Hf", "4a", 0, 0, 0], ["Co", "4c", 0.25, 0.25, 0.25], ["Sb", "4b", 0.5, 0.5, 0.5]], "relaxed_in": "r²SCAN", "starting_structure": "a calculated one from the Open Quantum Materials Database"}, "ground_state": {"method": "r²SCAN", "program": "our DFT code", "energy_above_hull_meV_per_atom": 0, "magnetic_order": "none"}, "notes_on_the_results": {"notes": ["Charges from +1 to −3 were calculated, in a supercell of 48 atoms whose images lie 10.4 Å apart. There, at one mean-value k-point, away from Γ, VASP relaxed 23 defect structures with PBEsol, and then, with r²SCAN, the best at each charge that the defect held. A relaxation stops, often at its first step in the second functional, once it is predicted to gain under 4 meV more in the first or 8 meV in the second, and that gain is counted. One that runs out of steps may have up to 50 meV left. The size correction (after Kumagai and Oba) uses a static permittivity of 24.", "VASP then ran HSE06 on five of the defect's structures and on the perfect cell, with the atoms held. Those are the states that were stable in r²SCAN or might become so, and the hybrid hasn't tested any other charge. The valence-band top is the perfect cell's highest level, moved by r²SCAN's step from its k-point to the true top, and the gap of 1.5 eV is HSE06's by our DFT code. These values leave out spin–orbit coupling, which narrows the ground state's gap by 0.03 eV.", "In a hybrid, at least one of this crystal's defects came out stable throughout the gap with its spin spread over many atoms. So the host's own atoms probably take moments in any cell that has spin, which then lies far too low beside those that were run without it. No charge or level here is settled.", "A carrier is widely spread in the hybrid. In so small a cell its exchange with itself and the size correction then make its level too deep, so that isn't settled.", "As the Fermi level rises through the gap, the defect's charge seems to go from +1 to 0, then −1, then −2, then −3. (+1/0) isn't settled, and came out 0.22 eV above the valence-band top and 1.26 eV below the conduction-band bottom. (0/−1) isn't settled, and came out 0.89 eV above the valence-band top and 0.59 eV below the conduction-band bottom. (−1/−2) isn't settled, and came out 1.22 eV above the valence-band top and 0.25 eV below the conduction-band bottom. (−2/−3) isn't settled, and came out 1.46 eV above the valence-band top and 0.02 eV below the conduction-band bottom.", "Counting from the valence-band top, the study from r²SCAN's energies, in the same gap, has (0/−1) at 0.68 eV; (−1/−2) at 0.99 eV; (−2/−3) at 1.20 eV.", "At a charge of +1, it has 3 Hf at 2.15 to 2.37 Å and 3 Co at 2.48 to 2.79 Å, where Sb had 4 Co at 2.61 Å and 6 Hf at 3.01 Å (of which 3 Hf are now 3.80 to 3.97 Å away and 1 Co is now 3.93 Å away), and lies 1.2 Å off the site. At a charge of 0, with one unpaired electron, it has 1 Co at 2.00 Å and 3 Hf at 2.07 to 3.09 Å, where Sb had 4 Co at 2.61 Å and 6 Hf at 3.01 Å (of which 3 Hf are now 3.49 to 4.11 Å away and 3 Co are now 2.98 to 3.99 Å away), and lies 1.4 Å off the site. At a charge of −1, it has 1 Co at 2.01 Å and 3 Hf at 2.05 to 3.05 Å, where Sb had 4 Co at 2.61 Å and 6 Hf at 3.01 Å (of which 3 Hf are now 3.55 to 4.16 Å away and 3 Co are now 2.98 to 4.05 Å away), and lies 1.5 Å off the site. At a charge of −2, with one unpaired electron, it has 1 Co at 2.01 Å and 3 Hf at 2.03 to 2.95 Å, where Sb had 4 Co at 2.61 Å and 6 Hf at 3.01 Å (of which 3 Hf are now 3.58 to 4.16 Å away and 3 Co are now 3.04 to 4.09 Å away), and lies 1.5 Å off the site. At a charge of −3, it has 1 Co at 2.00 Å and 3 Hf at 2.01 to 2.82 Å, where Sb had 4 Co at 2.61 Å and 6 Hf at 3.01 Å (of which 3 Hf are now 3.60 to 4.18 Å away and 3 Co are now 3.08 to 4.11 Å away), and lies 1.5 Å off the site.", "At a charge of +1 a carrier has a wide orbital, which in so small a cell gains up to 0.15 eV too much by exchange with itself, so it may be bound that much less.", "This method has missed carriers that trap themselves on low-spin Co in its oxides, so it may miss one on Co here, and a level near a band edge may in truth be deeper. That near the conduction-band bottom, and at so high a charge, (−1/−2) and (−2/−3) may not lie in the gap at all, given the error of the correction for the cell's size."], "on_the_method": {"known_error": "Twenty donors' levels were 0.13 eV from measured ones on average, but the eight deeper than 0.1 eV were 0.3 off and the worst 1.2."}}, "run_times": {"this_property": ["Our DFT code, r²SCAN single point (3 atoms, 6×6×6 k-mesh): 4 s on 4 vCPUs (Intel Xeon).", "Our DFT code, HSE06 single point with band energies (3 atoms, 7×7×7 k-mesh, bands at 4 k-points): 31 s on 16 vCPUs (Intel Xeon).", "Our DFT code, r²SCAN single point with band energies (3 atoms, 7×7×7 k-mesh, bands at 4 k-points): 3 s on 4 vCPUs (Intel Xeon).", "Our DFT code, r²SCAN DFPT Γ-point phonons, permittivity and Born charges with their ground state (3 atoms, 7×7×7 k-mesh, further k-points of its own for the field's response): 13 s on 4 vCPUs (AMD EPYC).", "pydefect, finite-size charge corrections, 28 runs: 1 to 3 s each on 4 vCPUs, summing to 59 s.", "Its runs, timed or not, include those on the perfect crystal, and the semilocal search for the defect's structures."]}}